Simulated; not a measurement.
{"material": "amorphous Si₃₀Ge₂₈Se₃₇Te₅", "family": "infrared chalcogenide glasses", "design": {"base": "Se", "second": "Te", "second_percent": 5, "third": "Si", "third_percent": 30, "fourth": "Ge", "fourth_percent": 28}, "nominal_atomic_percent": {"Ge": 28.0, "Se": 37.0, "Si": 30.0, "Te": 5.0}, "method": "One cell of this glass, which learned potentials quenched from the melt and DFT then relaxed. One cell's values scatter about the glass's. The melts were cooled under a load, which was chosen to bring six trial glasses near their measured densities. So fast a quench leaves more disorder than a real glass has, and the composition may really crystallise or unmix. VASP then calculated the cells in r²SCAN+rVV10 at one k-point, without spin. A cell counts as relaxed if no force is over 0.15 eV/Å. A learned potential proposes how the ions follow a strain or a field, and directions in which it slides are pinned. That can leave one cell's modulus a fifth too high. The moduli are Voigt's averages, an upper bound. Neighbours are counted within 0.4 Å of the sum of their covalent radii but not across four-membered rings, and their means are over the atoms. The mean bond length averages each kind of bond's median. The formation energy is from the elements' crystals and molecules, whose runs had their own cutoff and k-meshes, with no correction. The electrons' responses are plain r²SCAN's. The spectrum is of independent electrons on a finer mesh, with the empty bands raised by HSE06's shift. Tauc's line is fitted where α is 100,000 to 400,000 per cm. The index is at 1550 nm, from that spectrum alone. The index leaves out the defects' absorption, below the Tauc gap or under 0.25 eV in r²SCAN. A nearly gapless cell's index can be a fifth from the others'.", "check_against_measurements": {"summary": "Against measurements on chalcogenide films and glasses, this method's mean error, and its root-mean-square error in a change, were: density 3% low and 4% (32 cases, and 1 with no value); Young's modulus 14% low and 20% (32 cases); index 7% high and 11% (18 cases); dielectric constant κ 4% high and 24% (8 cases, and 2 with no value); Tauc gap 22% low and 29% (27 cases). Over amorphous materials of all sorts, they were 1% high and 2% for 50 bond lengths, and 1% high and 13% for 53 coordination numbers. Between like materials the Tauc gap did no better than predicting no change. There were too few cases to judge dielectric constant κ. No formation energy or thermal conductivity was compared.", "properties": {"density": {"bar": "met", "least_change_taken_as_resolved": "10%"}, "Young's modulus": {"bar": "missed, with an error in a change of 20%, against a bar of 13% and 44% for predicting no change", "least_change_taken_as_resolved": "22%"}, "refractive index": {"bar": "missed, with an error in a change of 11%, against a bar of 3.5% and 22% for predicting no change", "least_change_taken_as_resolved": "13%"}, "mean bond length": {"bar": "missed, with an error in a change of 2.7% among films, against a bar of 2% and 22% for predicting no change", "least_change_taken_as_resolved": "4%"}, "mean coordination number": {"bar": "missed, with an error in a change of 13% (15% among films), against a bar of 10% and 69% for predicting no change", "least_change_taken_as_resolved": "17%"}}, "failed": {"Tauc gap, between like materials": "an error in a change of 29%, against a bar of 9% and 24% for predicting no change"}}, "atoms_in_the_cell": {"Ge": 28, "Se": 37, "Si": 30, "Te": 5}, "density_g_per_cm3": 4.083, "youngs_modulus_gpa": 43.19, "mean_coordination": 3.16, "mean_bond_length_angstrom": 2.411, "formation_energy_ev_per_atom": -0.103, "static_dielectric_constant": 12.965, "refractive_index": 3.182, "tauc_gap_ev": 1.107, "bulk_modulus_gpa": 28.976, "shear_modulus_gpa": 17.254, "electronic_dielectric_constant": 9.259, "hse06_gap_between_levels_at_gamma_ev": 1.219, "failures": [], "structure_from_the_learned_potential": {"cubic_cell_side_angstrom": 13.778, "positions_angstrom": {"Ge": [[4.388, 8.123, 4.093], [6.39, 9.481, 4.98], [10.62, 0.363, 8.66], [12.053, 10.919, 8.811], [0.272, 4.858, 0.151], [10.049, 5.678, 12.737], [0.641, 9.833, 5.9], [10.545, 3.652, 6.881], [12.134, 1.838, 7.399], [7.666, 3.836, 12.706], [3.258, 8.967, 12.089], [8.161, 9.353, 8.953], [5.744, 2.76, 0.117], [4.951, 10.551, 11.268], [1.894, 12.158, 9.085], [6.178, 6.44, 7.699], [12.196, 9.371, 4.75], [4.259, 9.795, 7.689], [7.129, 9.429, 11.241], [10.102, 9.035, 6.002], [5.649, 0.349, 11.016], [3.032, 7.844, 8.386], [1.258, 12.62, 1.426], [13.775, 0.372, 6.248], [3.689, 5.745, 13.437], [3.126, 9.832, 5.489], [0.073, 11.82, 7.295], [8.768, 2.031, 9.248]], "Se": [[2.189, 1.229, 6.617], [7.198, 2.24, 7.426], [5.703, 13.213, 8.776], [3.547, 12.205, 5.307], [11.623, 5.688, 6.367], [1.656, 6.93, 1.025], [9.535, 7.376, 9.257], [11.118, 1.751, 12.112], [7.162, 13.193, 4.663], [1.193, 10.583, 10.79], [10.021, 4.025, 9.203], [4.927, 7.957, 0.068], [8.479, 2.77, 3.891], [3.098, 7.003, 10.614], [1.59, 3.952, 3.537], [9.579, 12.755, 7.025], [2.761, 12.546, 13.019], [8.333, 7.016, 0.32], [8.165, 6.602, 3.821], [3.137, 1.051, 2.342], [4.699, 11.154, 2.216], [4.975, 4.499, 1.762], [12.26, 7.556, 3.175], [3.445, 2.58, 12.975], [10.622, 0.996, 2.015], [0.102, 1.789, 0.571], [3.657, 3.305, 9.206], [4.997, 2.673, 4.943], [13.44, 0.466, 3.857], [1.248, 10.421, 2.591], [1.686, 0.589, 10.398], [13.608, 5.457, 11.577], [11.389, 4.616, 0.942], [12.026, 12.89, 10.159], [8.677, 12.517, 11.147], [10.722, 9.794, 11.999], [13.117, 12.078, 13.749]], "Si": [[8.56, 8.876, 4.133], [1.778, 2.158, 8.627], [9.797, 6.917, 7.014], [4.992, 12.432, 12.7], [7.518, 1.879, 11.29], [13.376, 9.177, 9.909], [9.895, 10.633, 7.796], [11.285, 7.822, 13.072], [8.456, 11.585, 0.945], [6.417, 8.833, 7.303], [6.616, 1.464, 3.755], [7.877, 5.949, 6.044], [1.043, 1.868, 2.706], [9.089, 0.612, 12.406], [11.595, 8.859, 1.394], [8.327, 3.628, 6.009], [8.797, 0.183, 0.898], [3.737, 1.743, 10.897], [13.593, 10.072, 0.871], [5.518, 11.63, 4.329], [4.225, 11.559, 9.226], [6.545, 0.846, 1.485], [9.701, 10.06, 2.351], [11.608, 2.334, 0.477], [8.696, 10.714, 12.546], [6.179, 12.324, 0.966], [1.127, 8.604, 13.305], [13.302, 7.69, 11.844], [3.692, 3.121, 3.127], [6.774, 7.396, 12.501]], "Te": [[6.213, 5.351, 11.168], [3.861, 6.34, 6.292], [11.257, 11.562, 3.666], [0.433, 7.881, 7.808], [13.486, 3.441, 8.911]]}}, "structure_relaxed_by_dft": {"cubic_cell_side_angstrom": 13.782, "positions_angstrom": {"Ge": [[4.339, 8.0, 4.18], [6.328, 9.446, 5.006], [10.596, 0.416, 8.687], [12.042, 11.068, 8.729], [0.111, 4.709, 12.903], [10.027, 5.785, 12.576], [0.609, 9.813, 5.925], [10.573, 3.701, 6.929], [12.139, 1.846, 7.405], [7.801, 3.841, 12.838], [3.251, 8.885, 12.191], [8.147, 9.411, 8.985], [5.878, 2.7, 0.155], [4.909, 10.529, 11.307], [1.927, 12.204, 9.046], [6.212, 6.387, 7.82], [12.167, 9.366, 4.761], [4.26, 9.738, 7.731], [7.096, 9.417, 11.276], [10.059, 9.069, 6.018], [5.744, 0.328, 11.059], [2.984, 7.843, 8.514], [1.402, 12.539, 1.522], [0.036, 0.412, 6.26], [3.834, 5.458, 13.236], [3.099, 9.734, 5.529], [0.098, 11.867, 7.255], [8.784, 2.067, 9.323]], "Se": [[2.248, 1.252, 6.599], [7.203, 2.268, 7.509], [5.785, 13.143, 8.801], [3.438, 12.141, 5.333], [11.629, 5.753, 6.416], [1.177, 6.527, 0.595], [9.602, 7.473, 9.298], [11.193, 1.708, 12.095], [7.1, 13.12, 4.724], [1.222, 10.688, 10.773], [10.02, 4.076, 9.269], [4.84, 7.899, 0.129], [8.659, 2.589, 4.038], [2.999, 6.914, 10.697], [1.694, 3.982, 3.648], [9.494, 12.833, 7.045], [2.774, 12.619, 13.044], [8.29, 6.966, 0.381], [8.158, 6.583, 3.872], [3.151, 1.048, 2.394], [4.67, 11.168, 2.222], [5.036, 4.495, 1.711], [12.167, 7.549, 3.169], [3.545, 2.573, 12.989], [10.701, 0.971, 1.964], [0.203, 1.882, 0.668], [3.71, 3.323, 9.237], [5.125, 2.728, 4.915], [13.451, 0.504, 3.897], [1.244, 10.285, 2.618], [1.773, 0.619, 10.408], [13.103, 5.888, 10.879], [11.583, 4.65, 0.645], [12.047, 12.977, 10.15], [8.718, 12.506, 11.116], [10.692, 9.93, 12.035], [13.231, 12.104, 0.054]], "Si": [[8.519, 8.88, 4.144], [1.853, 2.157, 8.618], [9.76, 6.941, 7.048], [5.005, 12.438, 12.72], [7.585, 1.895, 11.391], [13.328, 9.421, 9.873], [9.858, 10.715, 7.801], [11.223, 7.911, 13.049], [8.431, 11.574, 0.969], [6.436, 8.78, 7.339], [6.707, 1.42, 3.798], [7.85, 5.93, 6.1], [1.08, 1.922, 2.804], [9.175, 0.569, 12.403], [11.549, 8.872, 1.385], [8.349, 3.621, 6.065], [8.863, 0.143, 0.888], [3.83, 1.723, 10.896], [13.573, 10.032, 0.891], [5.431, 11.597, 4.364], [4.238, 11.546, 9.228], [6.633, 0.817, 1.527], [9.691, 10.056, 2.357], [11.701, 2.339, 0.449], [8.649, 10.75, 12.569], [6.173, 12.332, 1.0], [1.023, 8.529, 13.245], [13.151, 7.961, 11.716], [3.759, 3.13, 3.122], [6.725, 7.422, 12.61]], "Te": [[6.134, 5.283, 11.367], [3.843, 6.273, 6.474], [11.271, 11.567, 3.66], [0.367, 7.921, 7.891], [13.56, 3.441, 8.879]]}}, "run_times": ["melt and quench on a learned NEP in LAMMPS, and an anneal on PET-MAD-S 1.6, 6 runs (100 atoms): 1,369 to 1,398 s each on 4 vCPUs (AMD EPYC).", "r²SCAN+rVV10 relaxation in VASP, 6 runs (100 atoms): 238 to 586 s each on 16 vCPUs (AMD EPYC, Intel Xeon).", "r²SCAN response to a field in VASP, 4 runs (100 atoms): 908 to 4,188 s each on 16 vCPUs (AMD EPYC, Intel Xeon).", "r²SCAN+rVV10 force constants in VASP, 4 runs (100 atoms): 359 to 455 s each on 16 vCPUs (AMD EPYC, Intel Xeon).", "r²SCAN+rVV10 elastic constants in VASP, 6 runs (100 atoms): 606 to 1,511 s each on 16 vCPUs (AMD EPYC, Intel Xeon).", "HSE06 levels in VASP, 4 runs (100 atoms): 94 to 314 s each on 16 vCPUs (AMD EPYC, Intel Xeon).", "r²SCAN optical spectrum in VASP, 4 runs (100 atoms): 485 to 701 s each on 16 vCPUs (AMD EPYC)."]}